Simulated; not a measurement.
{"formula": "La12Fe6Sn", "space_group": "Im-3", "property": "altermagnetism and spin splitting", "method": {"name": "r²SCAN", "program": "dft", "known_error": "Its classing of a given order agreed with a second analysis for all 137 antiferromagnets in our tests, so it is as sure as the calculated order and structure."}, "notes": ["In the calculated order, spins are parallel out to 2.21 Å, and opposed in 1/3 of the Fe–Fe pairs at 4.20 Å. The real crystal's pattern can be another.", "The values leave out spin–orbit coupling.", "The remaining notes are on the crystal's structure and ground state.", "r²SCAN puts the magnetic metals Cr, Fe and Co too low in energy beside many of their compounds, so one that has been made can seem unstable, most of all where that element is among its competing phases.", "A non-collinear magnetic order, of which none was calculated, may be lower.", "r²SCAN can give a metal moments that are too large, or that the real one lacks, and can choose the wrong order."], "caution": "The crystal's structure or ground state is in some doubt; see the notes after the results.", "structure": {"cell": {"a": 10.318}, "sites": [["La", "24g", 0, 0.1952, 0.3002], ["Fe", "12e", 0.1071, 0, 0.5], ["Sn", "2a", 0, 0, 0]], "relaxed_in": "r²SCAN", "starting_structure": "a guess, made by putting other elements into a known structure and scaling its cell"}, "values": {"is_altermagnet": false, "largest_spin_moment_within_a_sphere_μB": 2.34}, "ground_state": {"method": "r²SCAN", "program": "dft", "energy_above_hull_meV_per_atom": 153, "magnetic_order": "antiferromagnetic"}, "notes_on_the_results": {"notes": ["It isn't an altermagnet, since a translation takes one spin's atoms to the other's, which makes the two spins' bands the same at every k-point. None of the orders that were searched is one.", "The remaining notes are on the crystal's structure and ground state.", "In its magnetic order, a distortion strains the crystal by up to 0.9% and shifts atoms by up to 0.03 Å, which is averaged out in the structure that is given."]}}